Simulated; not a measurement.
{"formula": "MnFe2Rh9", "space_group": "P4/mmm", "property": "magnetocrystalline anisotropy and orbital moments", "method": {"name": "r²SCAN with spin–orbit coupling, in the projected form, by second variation, summed by tetrahedra", "program": "dft", "known_error": "On 20 ferromagnetic metals in our tests, given their measured structures and orders, it had the measured easy direction for 16 and the anisotropy constant within a factor of two for 10, but another order can reverse its sign. r²SCAN has no unique form for spins that can tilt. On 60 random magnets with small cells, in the DFT code but with smearing, older PAW data and coarser k-meshes, the spin–orbit part in its multicollinear form, which we trust less, differed from the projected form's by a median of 21%, and had the other sign for 6. In the projected form, second variation came within 10% of self-consistent runs for 56 of the 58 of those that had both."}, "notes": ["In the calculated order, spins are opposed in all of the Fe–Mn pairs at 3.80 Å and in none of the Fe–Fe pairs at 5.35 Å. The real crystal's pattern can be another.", "The anisotropy is for 0 K, and includes the dipolar energy. We haven't tested the orbital moments against measurements.", "An element's sites are numbered as they come in the structure.", "The remaining notes are on the crystal's structure and ground state.", "r²SCAN puts the magnetic metals Cr, Fe and Co too low in energy beside many of their compounds, so one that has been made can seem unstable, most of all where that element is among its competing phases.", "r²SCAN can give a metal moments that are too large, or that the real one lacks, and can choose the wrong order."], "structure": {"cell": {"a": 3.783, "c": 11.368}, "sites": [["Mn", "1a", 0, 0, 0], ["Fe", "2g", 0, 0, 0.3339], ["Rh", "1c", 0.5, 0.5, 0], ["Rh", "2e", 0, 0.5, 0.5], ["Rh", "2h", 0.5, 0.5, 0.3338], ["Rh", "4i", 0, 0.5, 0.1691]], "relaxed_in": "r²SCAN", "starting_structure": "a calculated one from the Alexandria database"}, "values": {"anisotropy_constant_MJ_per_m3": -0.89, "anisotropy_energy_meV_per_magnetic_atom": -0.3, "easy_plane_at_right_angles_to": "c", "direction_is_clear_of_the_k_point_error": true, "field_that_turns_it_out_of_the_plane_T": 6.1, "spin_magnetisation_T": 0.36, "orbital_moments_μB": {"spins along c": {"Mn": 0.021, "Fe": 0.06, "Rh1": 0.033, "Rh2": 0.021, "Rh3": 0.017, "Rh4": 0.021}, "spins along a": {"Mn": 0.024, "Fe": 0.061, "Rh1": 0.025, "Rh2": 0.023, "Rh3": 0.017, "Rh4": 0.023}}}, "ground_state": {"method": "r²SCAN", "program": "dft", "energy_above_hull_meV_per_atom": 18, "magnetic_order": "ferrimagnetic"}, "notes_on_the_results": {"notes": ["Spin–orbit coupling is added to the collinear state by second variation. In r²SCAN the spin moments within atomic spheres are Mn −3.74, Fe 3.36, Rh1 0.09, Rh2 0.42, Rh3 0.35, Rh4 0.21 μB. The magnetic atoms are taken to be those of Mn and Fe.", "The spins lie in the plane at right angles to c. Along c they cost 0.301 meV per magnetic atom more, so K = −0.89 MJ/m³, to within about 0.04 from the k-points and how they are summed.", "In meV per magnetic atom, the energy along a less that along c is made of −0.221 from spin–orbit coupling in second variation with smearing, +0.006 from removing the smearing and −0.086 from the dipolar fields between the atoms (without a sample's shape). Half the change in each element's spin–orbit energy is Mn +0.010, Fe −0.022, Rh −0.201. That splits what two elements cause together equally between them, and would add up to the first part if second order were exact.", "Orbital moments are means over a site's atoms, projected on orthogonalised (Löwdin) atomic orbitals, in second variation, and positive where parallel to the atom's spin.", "As a magnet it has no easy axis, and so no magnetic hardness.", "The dipolar part is summed over the spin density of the run without spin–orbit coupling. It leaves out each atom's field on itself, taking an atom to be all the points that lie nearest to it.", "In its projected form, r²SCAN sees the spin density only along the direction that is being tested, so a tilt of the spins away from that direction has no exchange field.", "The finest k-mesh has 7,776 points. The directions' energies are summed on it by tetrahedra, which have no smearing but converge more slowly with the k-mesh. The density, the spin and orbital moments and the elements' shares have a Gaussian smearing of 0.1 eV. The PAW data and the cutoff, of 561 eV, are the defaults of the DFT code."]}, "run_times": {"this_property": ["r²SCAN single point (12 atoms, 288 k-points, spin-polarised): 66 s on 4 vCPUs (Intel Xeon).", "NumPy and SciPy, dipolar sum over the spin density: 12 s on 4 vCPUs (Intel Xeon).", "r²SCAN single point with force-theorem magnetic anisotropy, continued from the converged state, 2 runs (12 atoms, 288 k-points, spin-polarised): 11 min (2,304-point k-mesh for the non-self-consistent bands) and 25 min (7,776-point k-mesh for the non-self-consistent bands) on 4 vCPUs (Intel Xeon).", "Together these used 2.5 vCPU-hours."]}}